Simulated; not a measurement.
{"formula": "InGa5Sn4", "space_group": "P4/mmm", "property": "optical response and colour of a metal", "method": {"name": "r²SCAN", "program": "dft", "known_error": "In our tests on 21 metals, its reflectance near 633 nm missed the measured one by 4 percentage points in the median, but by 19 to 28 in copper, TiN and AuAl₂, and in an earlier test by 38 in VN."}, "notes": ["The spectrum is that of independent particles, without local fields or spin–orbit coupling. The free electrons' damping isn't calculated, but taken as 0.1 eV. The transitions between bands are smeared by 0.1 eV, and their lifetimes, which would smooth peaks and dips, are left out.", "A reflectance is a flat surface's at normal incidence, and the colour is that of its mirror reflection in daylight. They and ε are means over polarisations. The film is free-standing and has that mean ε, and the sunlight is AM1.5G. The sphere is far smaller than the wavelength, and a value for a range is a mean over photon energy.", "The lowest plasmon is taken as the first energy at which ε₁ rises through zero with an ε₂ under 2, or under 5 if that zero is sharp. The strongest peak of energy loss can lie far higher. Over 8 eV ε₁ often grazes zero, so the plasmon can be many eV wide, and another zero could have counted. Its energy hasn't been tested against measurement.", "The remaining notes are on the crystal's structure and ground state.", "r²SCAN puts grey tin, the reference for Sn, about 0.1 eV per atom too far below white tin, the metal (against the real difference in Mehl et al., arXiv:2010.07168). So a metal's formation energy can be about 0.1 eV too high for each Sn atom, as our fit to measured intermetallics also finds, with a wide scatter. That changes its energy above the hull only where elemental Sn is a competing phase."], "values": {"unscreened_plasma_energy_of_free_electrons_eV": 10.37, "least_unscreened_plasma_energy_over_polarisations_eV": 10.23, "polarisation_of_plasmon_and_onset": "none, as they are those of the mean ε", "lowest_plasmon_eV": 13.21, "interband_onset_eV": null, "reflectance_percent": {"450 nm": 90, "550 nm": 88, "633 nm": 88, "650 nm": 88}, "permittivity_at_633_nm": {"ε1": -43, "ε2": 20}, "interband_ε2": {"0.5 eV": 142, "0.75 eV": 78, "1 eV": 47, "1.25 eV": 35, "1.5 eV": 27, "2 eV": 19, "3 eV": 5.6, "5 eV": 1.6}, "plasmonic_quality_−ε1/ε2_at_633_nm": 2.1, "colour_CIELAB": {"L*": 95, "a*": 0, "b*": -1, "C*": 1}, "sunlight_absorbed_by_an_opaque_piece_percent": 9, "daylight_through_a_10_nm_film_percent": 11, "width_of_hyperbolic_range_eV": 0.0, "absorption_of_a_small_sphere_in_water_um2_per_um3": {"400 to 700 nm": 3.3, "700 to 1350 nm": 0.79}, "mean_interband_ε2_from_800_to_2500_nm": 57}, "structure": {"cell": {"a": 3.764, "c": 16.018}, "sites": [["In", "1a", 0, 0, 0], ["Ga", "1d", 0.5, 0.5, 0.5], ["Ga", "2h", 0.5, 0.5, 0.1036], ["Ga", "2h", 0.5, 0.5, 0.2989], ["Sn", "2g", 0, 0, 0.2], ["Sn", "2g", 0, 0, 0.3986]], "relaxed_in": "r²SCAN", "starting_structure": "a calculated one from the Alexandria database"}, "ground_state": {"method": "r²SCAN", "program": "dft", "energy_above_hull_meV_per_atom": 201, "magnetic_order": "none"}, "notes_on_the_results": {"notes": ["The free electrons' plasma energy is 10.37 eV (10.4 across c and 10.2 along c). With the transitions between bands, the lowest plasmon lies at 13.21 eV, where the mean ε₁ rises through zero and ε₂, with the free electrons' part, is 0.10.", "The mean ε₂ of the transitions between bands is already over 1 at 0.3 eV, the lowest energy that is looked at, so no onset is given. A clear window, in which it stays under 1 just above the plasmon, is looked for only where the plasmon lies under 5 eV.", "At 633 nm, depending on the polarisation, it reflects 85% across c and 93% along c, a contrast of 8 points.", "The absorption of a small sphere of it in water has no strong, clear peak between 0.5 and 5 eV, but rises to 57 μm² per μm³ by 5 eV. The sphere's plasmon needs ε₁ near −3.5 and a small ε₂."]}, "run_times": {"this_property": ["r²SCAN single point with independent-particle optics (10 atoms, 256 k-points, 128-point k-mesh for the optics, 138 bands, k·p interpolation between the k-points): 2.5 min on 4 vCPUs (AMD EPYC)."]}}